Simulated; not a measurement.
{"series": "The ions of AlMeFₙ, in the gas", "what_changes": "the number of F ligands, n", "about": "These values are gathered from the members' own records, and the series may have further members that aren't given here. A pair of members is compared in the methods that have both. The methods disagree on it if two put it in opposite orders, each by more than any stated margin, and it's otherwise too close to tell if one is within that margin. Signs are counted likewise. A percentage is null where the mean size is within the margin. Agreement between methods doesn't show that they're right.", "quantities": [{"quantity": "the vertical ionisation energy, in eV", "methods_and_checks": ["Single points in PySCF, in a triple-zeta basis with diffuse functions (quadruple zeta for CCSD(T)), on ωB97X-D3(BJ) structures, with a shared spin–orbit shift and, unless the value is vertical, zero-point energy. A member may never have been made. The check that follows covers only the members that are marked as within it. On 58 measured vertical ionisation energies of main-group molecules (all closed-shell, and mostly halides, hydrides and organics), ωB97M-V is off by a mean of 0.14 eV (1.3%), which passes the limit of 3% that was set beforehand, as do its trends."], "members": [{"member": "AlMe", "note": "It's within the check.", "ωB97M-V": 7.77, "PBE0-D3(BJ)": 7.68, "r²SCAN-D4": 7.59, "B2GP-PLYP-D3(BJ)": 7.71, "CCSD(T)": 7.88}, {"member": "AlMeF2", "note": "It's within the check.", "ωB97M-V": 11.99, "PBE0-D3(BJ)": 11.81, "r²SCAN-D4": 11.59, "B2GP-PLYP-D3(BJ)": 11.92, "CCSD(T)": 11.99}], "agreement": {"margin": 0.05, "all methods": {"on_each_member's_sign": {"agree": 2, "disagree": 0}, "on_each_pair's_order": {"agree": 1, "disagree": 0}}, "PBE0-D3(BJ) against ωB97M-V": {"on_each_member's_sign": {"agree": 2, "disagree": 0}, "on_each_pair's_order": {"agree": 1, "disagree": 0}, "mean_difference": -0.135, "mean_absolute_difference_as_percent_of_the_mean_size": 1.4, "mean_absolute_difference_in_changes_between_members_as_percent_of_their_mean_size": 2.1}, "r²SCAN-D4 against ωB97M-V": {"on_each_member's_sign": {"agree": 2, "disagree": 0}, "on_each_pair's_order": {"agree": 1, "disagree": 0}, "mean_difference": -0.29, "mean_absolute_difference_as_percent_of_the_mean_size": 2.9, "mean_absolute_difference_in_changes_between_members_as_percent_of_their_mean_size": 5.2}, "B2GP-PLYP-D3(BJ) against ωB97M-V": {"on_each_member's_sign": {"agree": 2, "disagree": 0}, "on_each_pair's_order": {"agree": 1, "disagree": 0}, "mean_difference": -0.065, "mean_absolute_difference_as_percent_of_the_mean_size": 0.7, "mean_absolute_difference_in_changes_between_members_as_percent_of_their_mean_size": 0.2}, "CCSD(T) against ωB97M-V": {"on_each_member's_sign": {"agree": 2, "disagree": 0}, "on_each_pair's_order": {"agree": 1, "disagree": 0}, "mean_difference": 0.055, "mean_absolute_difference_as_percent_of_the_mean_size": 0.6, "mean_absolute_difference_in_changes_between_members_as_percent_of_their_mean_size": 2.6}}}, {"quantity": "the adiabatic ionisation energy, in eV", "methods_and_checks": ["Single points in PySCF, in a triple-zeta basis with diffuse functions (quadruple zeta for CCSD(T)), on ωB97X-D3(BJ) structures, with a shared spin–orbit shift and, unless the value is vertical, zero-point energy. A member may never have been made. Each ion has the lowest form that any start reached. Other isomers weren't searched for, and may lie lower. The check that follows covers only the members that are marked as within it. On 34 measured adiabatic ionisation energies of main-group molecules (mostly small hydrides, halides and alkyls, and none of Ga, In, Sn or Zn), ωB97M-V is off by a mean of 0.16 eV (1.6%), which passes the limit of 3% that was set beforehand, as do its trends."], "members": [{"member": "AlMe", "note": "It's within the check.", "ωB97M-V": 7.74, "PBE0-D3(BJ)": 7.65, "r²SCAN-D4": 7.56, "B2GP-PLYP-D3(BJ)": 7.67, "CCSD(T)": 7.85}, {"member": "AlMeF2", "note": "It's within the check.", "ωB97M-V": 10.76, "PBE0-D3(BJ)": 10.65, "r²SCAN-D4": 10.5, "B2GP-PLYP-D3(BJ)": 10.68, "CCSD(T)": 10.74}], "agreement": {"margin": 0.05, "all methods": {"on_each_member's_sign": {"agree": 2, "disagree": 0}, "on_each_pair's_order": {"agree": 1, "disagree": 0}}, "PBE0-D3(BJ) against ωB97M-V": {"on_each_member's_sign": {"agree": 2, "disagree": 0}, "on_each_pair's_order": {"agree": 1, "disagree": 0}, "mean_difference": -0.1, "mean_absolute_difference_as_percent_of_the_mean_size": 1.1, "mean_absolute_difference_in_changes_between_members_as_percent_of_their_mean_size": 0.7}, "r²SCAN-D4 against ωB97M-V": {"on_each_member's_sign": {"agree": 2, "disagree": 0}, "on_each_pair's_order": {"agree": 1, "disagree": 0}, "mean_difference": -0.22, "mean_absolute_difference_as_percent_of_the_mean_size": 2.4, "mean_absolute_difference_in_changes_between_members_as_percent_of_their_mean_size": 2.6}, "B2GP-PLYP-D3(BJ) against ωB97M-V": {"on_each_member's_sign": {"agree": 2, "disagree": 0}, "on_each_pair's_order": {"agree": 1, "disagree": 0}, "mean_difference": -0.075, "mean_absolute_difference_as_percent_of_the_mean_size": 0.8, "mean_absolute_difference_in_changes_between_members_as_percent_of_their_mean_size": 0.3}, "CCSD(T) against ωB97M-V": {"on_each_member's_sign": {"agree": 2, "disagree": 0}, "on_each_pair's_order": {"agree": 1, "disagree": 0}, "mean_difference": 0.045, "mean_absolute_difference_as_percent_of_the_mean_size": 0.7, "mean_absolute_difference_in_changes_between_members_as_percent_of_their_mean_size": 4.3}}}, {"quantity": "the peak of the total cross section for ionisation by electrons, in Å²", "methods_and_checks": ["The binary-encounter-Bethe (BEB) model, on PySCF's Hartree–Fock orbitals with its threshold moved to DFT's ionisation energy, or on G₀W₀'s levels from ωB97X-D3(BJ). Both have core potentials beyond Ne. On 13 measured peak cross sections of main-group molecules (etchants, CO2 and halides of Si, Ga, Ge and Sn), BEB on Hartree–Fock's levels is off by a mean of 1.54 Å² (20.6%), and it misses the limits that were set beforehand (20% in values, 50% in their differences, and 85% of those with the right sign). On those 13, BEB on G₀W₀'s levels is off by 22.7%, and misses the limits too. On 7 more (alcohols, oxides of nitrogen and C2H2), which are too few to judge, the two are off by 12.5% and 20.6%, or 16.1% and 19.5% with a rough value for SiMe4."], "members": [{"member": "AlMe", "BEB on Hartree–Fock's levels": 7.22, "BEB on G₀W₀'s levels": 7.46}, {"member": "AlMeF2", "BEB on Hartree–Fock's levels": 6.87, "BEB on G₀W₀'s levels": 7.61}], "agreement": {"BEB on G₀W₀'s levels against BEB on Hartree–Fock's levels": {"on_each_member's_sign": {"agree": 2, "disagree": 0}, "on_each_pair's_order": {"agree": 0, "disagree": 1}, "mean_difference": 0.49, "mean_absolute_difference_as_percent_of_the_mean_size": 7.0, "mean_absolute_difference_in_changes_between_members_as_percent_of_their_mean_size": 142.9}}}, {"quantity": "the mean static electronic polarisability, in Å³", "methods_and_checks": ["ωB97M-V without its VV10 term, in PySCF, with all electrons in x2c-TZVPPall and diffuse functions. The polarisability is the electronic part alone, from the dipole in small static fields. The check that follows covers only the members that are marked as within it. On 16 measured polarisabilities (of hydrides, halides, three metallocenes and OsO4), ωB97M-V is off by a mean of 0.31 Å³ (3.6%), which passes the limit of 6% that was set beforehand, as do its trends."], "members": [{"member": "AlMe", "ωB97M-V": 9.04}, {"member": "AlMeF2", "ωB97M-V": 5.29}]}]}